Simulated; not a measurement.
{"formula": "Ga2Al5", "space_group": "R-3m", "property": "electric field gradients and quadrupole couplings", "method": {"name": "r²SCAN", "program": "dft", "known_error": "In our tests on 74 crystals, 83 quadrupole couplings of various elements lay typically 10% from the measured ones, and within 25% four times in five, though small ones can be far off."}, "notes": ["The gradients are for atoms at rest. Vzz is the tensor's principal value of largest size. A coupling is the size of eQVzz/h, for the isotope's tabulated quadrupole moment Q (Stone, IAEA, INDC(NDS)-0833, 2021). A site's number counts its element's sites in the structure's order."], "caution": "Some of these results are doubtful; see the notes after them.", "structure": {"cell": {"a": 4.559, "c": 19.47}, "sites": [["Ga", "6c", 0, 0, 0.1429], ["Al", "3a", 0, 0, 0], ["Al", "6c", 0, 0, 0.2883], ["Al", "6c", 0, 0, 0.4284]], "relaxed_in": "r²SCAN", "starting_structure": "a calculated one from the Alexandria database"}, "values": {"sites": {"Ga": {"Vzz_1e21_V_per_m2": -1.08, "asymmetry": 0.0, "isotope": "69Ga", "quadrupole_coupling_size_MHz": 4.46, "highest_NQR_line_MHz": 2.23}, "Al1": {"Vzz_1e21_V_per_m2": 0.85, "asymmetry": 0.0, "Vzz_axis": "along c (towards a neighbouring Ga)", "isotope": "27Al", "quadrupole_coupling_size_MHz": 3.0, "highest_NQR_line_MHz": 0.901}, "Al2": {"Vzz_1e21_V_per_m2": 0.32, "asymmetry": 0.0, "Vzz_axis": "along c (along its bonds to Al and Ga)", "isotope": "27Al", "quadrupole_coupling_size_MHz": 1.14, "highest_NQR_line_MHz": 0.341}, "Al3": {"Vzz_1e21_V_per_m2": -0.61, "asymmetry": 0.0, "Vzz_axis": "along c (towards a neighbouring Al)", "isotope": "27Al", "quadrupole_coupling_size_MHz": 2.17, "highest_NQR_line_MHz": 0.65}}}, "ground_state": {"method": "r²SCAN", "program": "dft", "energy_above_hull_meV_per_atom": 156, "magnetic_order": "none"}, "notes_on_the_results": {"notes": ["At Al2, a coarser mesh of k-points changes the gradient by 9%.", "By Löwdin's projections, Al1's p orbital along the axis of Vzz holds 0.62 electrons, and the two across it 0.66 each on average; Al2's p orbital along the axis of Vzz holds 0.64 electrons, and the two across it 0.66 each on average; Al3's p orbital along the axis of Vzz holds 0.66 electrons, and the two across it 0.63 each on average. These counts move charge from anions to cations, so they compare only between sites with like neighbours, and to about 0.03 electron. In our tests an imbalance of under 0.2 electron followed the gradient poorly.", "At Ga, a coarser mesh of k-points may change the gradient by up to a quarter, or by 0.04 × 10²¹ V/m² where it is small."]}, "run_times": {"this_property": ["r²SCAN single point with electric field gradients (7 atoms, 4,000 k-points): 8 s on 16 vCPUs (Intel Xeon).", "r²SCAN single point with electric field gradients (7 atoms, 1,568 k-points): 12 s on 4 vCPUs (Intel Xeon).", "r²SCAN single point (7 atoms, 864 k-points): 17 s on 4 vCPUs (Intel Xeon).", "Together these used 4.1 vCPU-minutes."]}}